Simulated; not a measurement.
{"formula": "YP5O14", "space_group": "C2/c", "property": "point defect", "of": {"defect": "S on O's site", "site": ["O", "8f", 0.0769, 0.0655, 0.087]}, "method": {"name": "HSE06 supercell at one k-point, with the atoms held where r²SCAN left them after a search in PBEsol, and corrected for its size", "program": "VASP 6.6.1, with our DFT code for the band gap and the permittivities, and pydefect 0.10.1 for the correction"}, "notes": ["Charges from +2 to −2 were calculated, in a supercell of 80 atoms whose images lie 9.1 Å apart. There, at one mean-value k-point, away from Γ, VASP relaxed 18 defect structures with PBEsol, and then, with r²SCAN, the best at each charge that the defect held. A relaxation stops, often at its first step in the second functional, once it is predicted to gain under 4 meV more in the first or 8 meV in the second, and that gain is counted. One that runs out of steps may have up to 50 meV left. The size correction (after Kumagai and Oba) uses a static permittivity of 5.6 to 6.1 by axis. Of three sites it is on the one that is lowest at a charge of 0, by 0.20 and 0.42 eV in PBEsol. Its other charges were started only there, and on another site its levels may differ. Of the 14 sites that O has, only three were calculated.", "An electron that might trap itself beside it wasn't sought. Only the nearest neighbours are listed, so longer bonds may be left out.", "The remaining notes are on the crystal's structure and ground state.", "The gap in r²SCAN is typically 20 to 30% too narrow, by our tests."], "caution": "Some of these results are doubtful; see the notes after them.", "structure": {"cell": {"a": 12.919, "b": 12.791, "c": 12.467, "beta": 91.43}, "sites": [["Y", "4e", 0, 0.0201, 0.25], ["Y", "4e", 0, 0.4684, 0.25], ["P", "8f", 0.0239, 0.3486, 0.5336], ["P", "8f", 0.146, 0.034, 0.9996], ["P", "8f", 0.1488, 0.1683, 0.6029], ["P", "8f", 0.1779, 0.2483, 0.2605], ["P", "8f", 0.1823, 0.3632, 0.8906], ["O", "8f", 0.0239, 0.3983, 0.4273], ["O", "8f", 0.0602, 0.4028, 0.6327], ["O", "8f", 0.0769, 0.0655, 0.087], ["O", "8f", 0.0855, 0.2393, 0.5223], ["O", "8f", 0.0899, 0.1287, 0.693], ["O", "8f", 0.0918, 0.3019, 0.9437], ["O", "8f", 0.113, 0.038, 0.8863], ["O", "8f", 0.1161, 0.1549, 0.2844], ["O", "8f", 0.1291, 0.3491, 0.2322], ["O", "8f", 0.1527, 0.4516, 0.8219], ["O", "8f", 0.1935, 0.0822, 0.5273], ["O", "8f", 0.2419, 0.2731, 0.8348], ["O", "8f", 0.2441, 0.2375, 0.636], ["O", "8f", 0.2496, 0.3966, 0.9916]], "relaxed_in": "r²SCAN", "starting_structure": "a calculated one from the Materials Project"}, "values": {"host_band_gap_eV": 7.5, "stable_charges": null, "transition_levels": [{"charges": "+2/+1", "above_valence_band_eV": 1.42, "below_conduction_band_eV": 6.07}, {"charges": "+1/0", "above_valence_band_eV": 1.66, "below_conduction_band_eV": 5.84}, {"charges": "0/-2", "above_valence_band_eV": null, "below_conduction_band_eV": null}]}, "ground_state": {"method": "r²SCAN", "program": "our DFT code", "energy_above_hull_meV_per_atom": 0, "magnetic_order": "none"}, "notes_on_the_results": {"notes": ["VASP then ran HSE06 on five of the defect's structures and on the perfect cell, with the atoms held. Those are the states that were stable in r²SCAN or might become so, and the hybrid hasn't tested any other charge. The valence-band top is the perfect cell's highest level, moved by r²SCAN's step from its k-point to the true top, and the gap of 7.5 eV is HSE06's by our DFT code.", "The study in r²SCAN has these doubts. At a charge of −2, but for the move of the conduction-band bottom to HSE06's, electrons are bound hardly more deeply than in the perfect crystal, if at all, and may lie on the host. So that charge isn't counted. Whether a charge more negative than 0 is stable isn't known, since that turns on an energy that this method can't give. The hybrid ran only on its structures, so a level beside a charge of −2 isn't settled here either.", "As the Fermi level rises through the gap, the defect's charge seems to go from +2 to +1, then 0, then −2. (+2/+1) lies 1.42 eV above the valence-band top and 6.07 eV below the conduction-band bottom. (+1/0) lies 1.66 eV above the valence-band top and 5.84 eV below the conduction-band bottom. (0/−2) isn't settled, and came out 5.74 eV above the valence-band top and 1.76 eV below the conduction-band bottom. It takes more than one electron at once (negative U), and there the charge −1 lies 0.63 eV higher.", "Counting from the valence-band top, the study from r²SCAN's energies, in the same gap, has (+2/+1) at 1.21 eV; (+1/0) at 1.73 eV; (0/−2) at 5.66 eV. Not all of that study's levels are settled.", "At a charge of 0, it has 1 P at 1.92 Å and 1 Y at 2.81 Å, where O had 1 P at 1.48 Å and 1 Y at 2.36 Å, and lies 0.6 Å off the site. At a charge of +1, with one unpaired electron and 66% of the atoms' spin on one S, it has 1 P at 2.02 Å and 1 Y at 2.89 Å, where O had 1 P at 1.48 Å and 1 Y at 2.36 Å, and lies 0.6 Å off the site. At a charge of −2, it has 1 P at 1.94 Å, where O had 1 P at 1.48 Å, and lies 0.5 Å off the site, and 2 O atoms have moved 0.8 to 1.0 Å off their sites. At a charge of +2, it has 1 O at 1.73 Å and 1 P at 2.09 Å, where O had 1 P at 1.48 Å, and lies 0.8 Å off the site, and one O atom has moved 0.8 Å towards the defect's site.", "In the study in r²SCAN, the last hole at a charge of +2 is bound hardly more deeply, if at all, than one that traps itself in the perfect crystal, which gains 1.08 eV with its self-interaction avoided. So it may belong or pass to the host, and that charge may not be stable. HSE06 often makes so wide a gap too narrow, by a few tenths of an eV or, in the widest, by over 2 eV, so levels may lie further from one edge or both than is given, and one just inside the true gap may be missed."], "on_the_method": {"known_error": "This sort of defect wasn't checked systematically, but donors' levels deeper than 0.1 eV were 0.3 eV from measured ones on average, and anion vacancies' 0.5 eV."}}, "run_times": {"this_property": ["Our DFT code, r²SCAN single point (80 atoms, 12 k-points): 15 s on 16 vCPUs (AMD EPYC).", "Our DFT code, HSE06 single point with band energies (80 atoms, 9 k-points, bands at 1 k-point): 5.8 min on 32 vCPUs (AMD EPYC).", "Our DFT code, r²SCAN single point with band energies (80 atoms, 30 k-points, bands at 4 k-points): 22 s on 16 vCPUs (AMD EPYC).", "Our DFT code, r²SCAN DFPT Γ-point phonons, permittivity and Born charges with their ground state (80 atoms, 12 k-points, further k-points of its own for the field's response): 7.9 min on 16 vCPUs (AMD EPYC).", "pydefect, finite-size charge corrections, 21 runs: 2 to 3 s each on 4 vCPUs, summing to 43 s.", "Its runs, timed or not, include those on the perfect crystal, and the semilocal search for the defect's structures."]}}